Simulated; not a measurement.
{"formula": "Li2Ba3Cd2As4", "space_group": "P-3m1", "property": "refractive index and optical absorption", "method": {"name": "r²SCAN+rVV10 by independent particles, moved to HSE06's gap, without excitons, local fields, phonons or spin–orbit coupling", "program": "dft", "known_error": "In our tests on 54 crystals with direct gaps over 1.2 eV, it missed the refractive index measured below the gap by 3% on average, while Abbe numbers were about a quarter too high, and absorption near the edge was often only half the measured."}, "notes": ["The onsets share the error of HSE06's gap. In our tests on 150 semiconductors to which it gave 1 to 4 eV, HSE06 missed the measured gap by 0.3 eV on average, and was up to about 1 eV too narrow in ionic ones."], "caution": "Some of these results are doubtful; see the notes after them.", "values": {"refractive_index_at_long_wavelengths": 3.05, "electronic_permittivity": 9.28, "refractive_index_at_589_nm": 3.76, "refractive_index_at_589_nm_by_polarisation": {"across c": 3.79, "along c": 3.7}, "birefringence_at_long_wavelengths": 0.033, "birefringence_at_589_nm": 0.088, "abbe_number": null, "onset_of_direct_absorption_at_1_per_μm_eV": 1.36, "onset_above_band_gap_eV": 0.35, "onset_of_direct_absorption_at_10_per_μm_eV": 2.13, "direct_absorption_at_589_nm_per_μm": 9.7, "efficiency_of_an_ideal_solar_cell_0.5_μm_thick_by_direct_absorption_percent": 24.3}, "structure": {"cell": {"a": 4.563, "c": 16.489}, "sites": [["Li", "2d", "1/3", "2/3", 0.1346], ["Ba", "1a", 0, 0, 0], ["Ba", "2c", 0, 0, 0.2691], ["Cd", "2d", "1/3", "2/3", 0.5605], ["As", "2d", "1/3", "2/3", 0.3902], ["As", "2d", "1/3", "2/3", 0.8658]], "relaxed_in": "r²SCAN+rVV10", "starting_structure": "a calculated one from the Alexandria database"}, "ground_state": {"method": "r²SCAN+rVV10", "program": "dft", "energy_above_hull_meV_per_atom": 28, "magnetic_order": "none"}, "notes_on_the_results": {"notes": ["Every transition is moved up by 0.34 eV, which makes the least direct gap 1.03 eV, as in HSE06. The band gap in HSE06 is 1.00 eV, and without phonons nothing is absorbed between the two.", "The transition across r²SCAN+rVV10's least direct gap, at Γ, is forbidden or nearly so: its Kane energy 2|p|²/m is under 0.01 eV. The first transition at that point whose mean Kane energy is 1 eV or more lies 0.29 eV higher.", "Direct absorption that is under 1 per μm, but can still matter in a thick piece, begins at the least direct gap of 1.03 eV.", "Some polarisation reaches 1 per μm at 1.32 eV, and at 1.41 eV all of them do, a spread of 0.09 eV. By axis, it is first reached at 1.32 eV across c and 1.41 eV along c.", "Up to 8 eV, the mean ε₂, smoothed by 0.1 eV, has peaks of 12 at 3.7 eV and 9.5 at 5.3 eV.", "Light of 589 nm lies above the direct gap, so the index there is the real part of a complex one, which we haven't tested and which can change fast with the wavelength. The mean index rises by 0.3207 from 656 to 486 nm, for an Abbe number of 8.6, which doesn't count, since the crystal absorbs at or near those wavelengths.", "Sunlight (AM1.5G) offers 48.0 mA/cm² above the band gap of 1.00 eV, of which a film 500 nm thick on a mirror, with no reflection at its front, absorbs 37.4. With only the radiative loss of a perfect absorber with that gap, a film's efficiency would be 24.3%.", "Spin–orbit coupling, which is left out, narrows the band gap by 0.09 eV, and may move the onsets by as much.", "The remaining notes are on the crystal's structure and ground state.", "At its size, the gap in r²SCAN+rVV10 is typically 20 to 40% too narrow, by our tests, and can be under half the real one."]}, "run_times": {"this_property": ["HSE06 single point (11 atoms, 72 k-points): 33 s on 16 vCPUs (Intel Xeon).", "r²SCAN+rVV10 single point with independent-particle optics (11 atoms, 144 k-points, 137 bands, k·p interpolation between the k-points): 86 s on 4 vCPUs (Intel Xeon).", "r²SCAN+rVV10 single point with independent-particle optics (11 atoms, 144 k-points, 1 k-point for the optics, 33 empty bands): 56 s on 4 vCPUs (Intel Xeon).", "Together these used 18 vCPU-minutes."]}}